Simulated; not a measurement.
{"film": "amorphous In–Ga–Zn oxide (In:Ga:Zn = 1:3:6)", "defect": "one H in an oxygen vacancy", "method": "Plane-wave PAW DFT in VASP 6.6.1, with the potentials In_d, Ga_d_GW, Zn, O and H, at 450 eV, in a periodic amorphous cell of about 72 metal atoms, made self-consistent at the one k-point (¼, ¼, ¼). Each run begins with a rough one in PBEsol, which in a charged cell gives a BRMIX warning, as it starts from neutral atoms. Every run is a single point at a structure that r²SCAN relaxed in our DFT code, in a cell that a learned potential had quenched. A defect's structure is a minimum from a search about one site. It needn't be the lowest there, nor its charge the stable one. The cell has one defect for about 100 O, and a uniform background cancels any charge. Its O are matched to the perfect film's by the least movement, which also names any vacant site, and a distance from the defect is from the nearest of that site and its H. r²SCAN and LAK are meta-GGAs, and HSE06 is a screened hybrid. A shift is a core electron's binding energy, as XPS sees it, less its element's mean in the perfect cell. An initial-state shift has no hole, and is that of the depth of r²SCAN's 1s level, for the metals too. A shift with the hole comes from the cost in total energy of taking an electron from one atom's O 1s, In 3d, Ga 2p or Zn 2p shell and out of the cell, while the valence electrons relax, without spin, and the atoms and the other core electrons are held. That cost less the 1s level's depth is set against its mean over eight O, or two atoms of that metal, drawn at random from the perfect cell, and the difference is added to the initial-state shift. A defect's cell is aligned with the perfect one on the levels of the half of the atoms that lie furthest from the defect. The atoms described are any hydroxyl's O, the nearest metal to any H on metal and, where electrons are trapped, the nearby metal or pair of metals whose spheres gain most s electrons in r²SCAN. Beside an H, those must also match the metals that hold the electrons in our DFT code. If that leaves no O or no metal, the most changed one is added, which is that within 4 Å whose 1s level the defect moves most, up or down. In, Ga and Zn count as bonded to O within 2.65, 2.35 and 2.5 Å, and to H within 2.45, 2.2 and 2.25, and H to O within 1.3.", "film's_making": "The film is modelled by 8 cubic, periodic and stoichiometric cells of 154 atoms, with no surface and no hydrogen of their own. A learned potential cooled each from a melt, at 10 K/ps from 1,900 to 700 K, at no pressure. r²SCAN relaxed the cells to zero pressure, though a cube keeps a shear stress of about 1 GPa, and aged them: it put a vacancy (neutral, and +2) or a proton at each O, or a hydride beside each metal atom, relaxed, undid that and relaxed again, and kept any form that was over 0.04 eV lower with no O–O or metal–metal bond. A wider search can still find lower ones. A sputtered or ALD film isn't made so, and its structure may differ.", "known_errors": "An initial-state shift can have the wrong sign beside a defect: in our first 450 or so defects, r²SCAN's hole added 0.4 to 1.0 eV at a hydroxyl, and took 0.3 to 1.0 eV from a metal with trapped electrons, 0.2 ± 0.1 from a hydride's metal and 0.1 ± 0.2 from an O beside a vacancy. Beside a charged defect that was alone, with no free carriers, the shifts would be roughly 0.2 eV higher for each positive charge and lower for each negative one, which can be 100% of them, and that isn't added. The few drawn atoms leave the zero of the shifts with a hole unsure by about 0.04 eV, or 8% of a shift of 0.5 eV. In five defects' cells, a cutoff of 600 eV or four k-points moved r²SCAN's shifts by at most 0.01 eV, or 2% of their mean size. Between gases, such shifts were within about 5% of those of PySCF with all electrons, though each metal had only two or three gases. No larger cell was tried, and no second code has repeated a film.", "lab_check": "Against hydroxyls' measured O 1s shifts in eight crystalline hydroxides and oxyhydroxides, r²SCAN's were 14% (0.16 eV) off on average, mostly too small, which passes our bar of 25%. LAK's and HSE06's were 12% off. In amorphous InGaZnO₄, ZnGa₂O₄ and ZnAl₂O₄, seven separations of O 1s from a metal's line, less the same in that metal's own oxide, were 92% (0.23 eV) off in r²SCAN, which misses that bar, though the sources themselves scatter by 0.1 to 0.3 eV. The shifts of metal–metal bonds in GaSe and InSe had the right sign and were 33% too small, but are too few for a test. No shift at a vacancy or a hydride was checked.", "series": "XPS shifts: single H atoms in oxygen vacancies in amorphous In–Ga–Zn oxide (In:Ga:Zn = 1:3:6)", "cell": {"name": "cell 5, site 132", "atoms_with_no_defect": "In7 Ga21 Zn42 O84", "side_Å": 12.36, "film's_density_g/cm³": 5.44}, "charge": "−1", "hydrogen_is": "H on metal", "metals_about_the_vacant_site_in_the_perfect_film": "InGaZn2", "atoms_within_4_Å_of_the_defect_or_described_below,_by_their_numbers_in_this_cell,_xyz_in_Å": "the vacant site: 0.47 -1.15 0.01; H 153: 0.00 0.00 0.00; Zn 63: 0.48 -1.42 1.62; Ga 26: -1.56 -0.45 -0.22; Zn 48: 1.48 -2.53 -0.42; In 6: 0.98 0.35 -1.64; O 148: -1.53 -0.68 1.70; O 98: 0.20 2.30 -0.62; O 82: -0.98 -0.28 -2.30; Zn 68: -0.80 -3.40 0.27; O 116: 1.98 -1.68 -2.13; O 81: 2.60 0.76 -0.32; O 75: 0.92 0.43 2.56; O 109: -2.09 -2.18 -0.60; O 76: -2.65 1.07 -0.40; Ga 12: -1.51 2.50 -0.04; Zn 41: -1.00 0.98 2.60; Zn 65: 2.29 1.37 1.51; O 114: 0.58 -4.27 -0.95; O 96: 0.62 -2.27 3.41; O 85: -1.85 2.54 1.81; O 137: 3.19 -2.20 2.17; Zn 62: -1.96 -1.90 -2.69; O 117: 3.25 -3.70 -0.36; Ga 21: 1.51 3.58 -0.42; O 150: 1.28 0.79 -3.63", "about_this_form": ["A wider search in r²SCAN has since found a lower form at this site and charge.", "In r²SCAN this form's highest filled level lies over the conduction edge or within 0.3 eV of it, so in a larger cell the band may take its electrons.", "Its H is bonded as at charge +1, and metals nearby trap the two further electrons. Except in Ga-rich films with no In, such forms nearly always lie over their site's form at +1 in HSE06, even with the Fermi level at the conduction edge."], "atoms": [{"line": "O 1s of atom 114", "is": "the most changed O within 4 Å", "neighbours_(and_how_many_O_each_metal_has)": "Zn at 1.93 Å (4 O), Zn at 2.03 Å (3 O), Zn at 2.03 Å (4 O), Zn at 2.08 Å (5 O)", "from_the_defect_Å": 3.26, "in_the_perfect_film": "Zn at 1.95 Å (4 O), Zn at 1.97 Å (4 O), Zn at 1.98 Å (4 O), Zn at 2.09 Å (5 O)", "moved_from_there_Å": 0.13, "initial-state_shift_in_r²SCAN_eV": -0.43, "of_which_the_change_from_the_perfect_film_eV": -0.69, "shift_with_the_hole_eV": {"r²SCAN": -0.72, "LAK": -0.77, "HSE06": -0.8}}, {"line": "Ga 2p of atom 26", "is": "the nearest metal to an H on metal", "neighbours": "O at 1.86, 1.88, 1.93 and 2.17 Å; H at 1.63 Å; nearest metal Zn at 2.89 Å", "from_the_defect_Å": 1.63, "in_the_perfect_film": "O at 1.85, 1.92, 1.92, 2.02 and 2.03 Å; nearest metal Zn at 2.83 Å", "moved_from_there_Å": 0.19, "initial-state_shift_in_r²SCAN_eV": -0.06, "of_which_the_change_from_the_perfect_film_eV": 0.01, "shift_with_the_hole_eV": {"r²SCAN": -0.32, "LAK": -0.31, "HSE06": -0.38}}, {"line": "Zn 2p of atom 48", "is": "a metal with a share of the trapped electrons", "neighbours": "O at 1.97, 2.03 and 2.12 Å; nearest metal Zn at 2.53 Å", "from_the_defect_Å": 1.76, "in_the_perfect_film": "O at 1.92, 1.95, 1.97 and 2.02 Å; nearest metal Zn at 2.96 Å", "moved_from_there_Å": 0.44, "s_electrons_gained_in_r²SCAN": 0.1, "initial-state_shift_in_r²SCAN_eV": 0.45, "of_which_the_change_from_the_perfect_film_eV": 0.29, "shift_with_the_hole_eV": {"r²SCAN": -0.29, "LAK": -0.32, "HSE06": -0.39}}, {"line": "Zn 2p of atom 63", "is": "a metal with a share of the trapped electrons", "neighbours": "O at 1.99, 2.13 and 2.15 Å; H at 2.20 Å; nearest metal Zn at 2.53 Å", "from_the_defect_Å": 1.63, "in_the_perfect_film": "O at 1.90, 1.92, 1.99 and 2.08 Å; nearest metal Zn at 2.83 Å", "moved_from_there_Å": 0.43, "s_electrons_gained_in_r²SCAN": 0.07, "initial-state_shift_in_r²SCAN_eV": 0.44, "of_which_the_change_from_the_perfect_film_eV": 0.49, "shift_with_the_hole_eV": {"r²SCAN": -0.24, "LAK": -0.24, "HSE06": -0.33}}], "other_atoms_within_4_Å": {"columns": "the atom (and its neighbours), its distance from the defect in Å, its initial-state shift in r²SCAN, and the change in that from the perfect film, in eV", "rows": ["In 6 (5 O and 1 H, was 6 O) 1.94 0.02 -0.16", "O 148 (GaZn3) 2.39 -0.27 -0.16", "O 98 (InGa2) 2.39 -0.19 -0.42", "O 82 (InGaZn2) 2.51 -0.45 -0.11", "Zn 68 (4 O) 2.60 0.29 -0.03", "O 116 (InGaZn, was InGaZn2) 2.67 -0.31 -0.16", "O 81 (InGaZn) 2.73 -0.39 -0.06", "O 75 (GaZn3) 2.76 0.18 -0.12", "O 109 (GaZn3) 2.83 -0.19 0.03", "O 76 (Ga2Zn) 2.88 0.14 0.12", "Ga 12 (4 O) 2.92 0.02 -0.09", "Zn 41 (4 O) 2.95 0.07 -0.18", "Zn 65 (4 O) 3.07 -0.29 -0.02", "O 96 (InGaZn) 3.58 -0.40 -0.26", "O 85 (GaZn3) 3.62 0.48 -0.08", "O 137 (Ga3) 3.63 -0.07 -0.31", "Zn 62 (4 O) 3.71 -0.11 -0.09", "O 117 (Ga2Zn2) 3.79 0.18 -0.30", "Ga 21 (4 O) 3.90 -0.23 -0.28", "O 150 (In2Zn, was In2Zn2) 3.93 -0.53 -0.17"]}, "initial-state_shifts_in_r²SCAN_of_the_cell's_83_O": {"mean_change_from_the_perfect_film_of_the_14_within_4_Å_eV": -0.19, "greatest_eV": {"here": 1.07, "at_the_same_sites_in_the_perfect_film": 1.12}, "number_over_+0.8_eV": {"here": 2, "at_the_same_sites_in_the_perfect_film": 2}}, "rough_addition_to_the_shifts_beside_the_defect_if_it_were_alone,_with_no_background_or_free_carriers,_as_a_point_charge_in_the_film's_calculated_static_permittivity_eV": -0.23, "mean_seconds_for_one_hole_on_16_vCPUs,_with_the_last_two_starting_from_r²SCAN's_orbitals": {"the start in PBEsol": 202, "r²SCAN": 293, "LAK": 381, "HSE06": 2662}, "run_times": ["r²SCAN ground state, with core levels and field gradients, in VASP, 2 runs (154 atoms): 364 to 549 s each on 16 vCPUs (AMD EPYC, Intel Xeon).", "single points with a core hole in r²SCAN, then LAK, then HSE06, in VASP, 4 runs (154 atoms): 3,045 to 4,011 s each on 16 vCPUs (AMD EPYC, Intel Xeon).", "LAK ground state, with core levels and field gradients, in VASP (154 atoms): 664 s on 16 vCPUs (AMD EPYC).", "HSE06 ground state, with core levels and field gradients, in VASP (154 atoms): 2,245 s on 16 vCPUs (Intel Xeon)."]}